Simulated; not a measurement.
{"formula": "EuNi2Cu3", "space_group": "P6/mmm", "property": "orbital make-up of the electronic states", "method": {"name": "r²SCAN, with Löwdin's projections of the states", "program": "our DFT code", "known_error": "In our tests on 61 crystals, our DFT code and VASP agreed within 0.05 eV on a centre and 1 point on a share nine times in ten, but another choice of orbitals often changes a share by 10 to 60% of itself, and typically moves a centre by 0.1 eV, or by 0.3 for an early metal's d and 0.7 for a metal's p."}, "notes": ["Our DFT code projects the states on free atoms' orbitals, made orthogonal by Löwdin's method, and our own script averages over energy, so counts and shares are approximate.", "A shell's centre is the mean energy of the middle 80% of its filled states, over all its element's atoms, and its marks are the means around their 10% and 90% points. Its count includes its share of the bonds, so a formally empty shell has one too.", "Energies are from the Fermi level, and states are counted down to −12 eV, or −17 for Eu 5d. A shell may have gaps between its marks, so its centre is a mean and needn't be a level. Weight in a distant band can pull a mark far out, and the centre too.", "Densities of states are of both spins, and are converged to about 5%, except beside narrow peaks and in dips. Those at the Fermi level are averaged over about 0.1 eV, so beside a steep edge they take in its tail.", "The rest of the states lies in shells that aren't named, such as most elements' outer s, or in no orbital, as between the atoms. Most metals' empty p shells aren't projected on, so their neighbours' counts and shares take in part of that weight.", "The d shell of Eu is wide enough to take in part of the neighbours' states, so its weight in the filled states and at the Fermi level can be too high.", "These states are calculated without spin–orbit coupling, which would split Eu 4f.", "The remaining notes are on the crystal's structure and ground state.", "r²SCAN puts Eu's filled 4f levels too high, which narrows the gap of a compound of divalent Eu or closes it, and its volume can be 5% too small. It also binds trivalent Eu too weakly, by about 0.6 eV for each Eu atom beyond its usual error, in our test against measurement.", "r²SCAN can choose the wrong magnetic order in a metal."], "caution": "The crystal's structure or ground state is in some doubt; see the notes after the results.", "structure": {"cell": {"a": 4.996, "c": 3.985}, "sites": [["Eu", "1a", 0, 0, 0], ["Ni", "2c", "1/3", "2/3", 0], ["Cu", "3g", 0.5, 0, 0.5]], "relaxed_in": "r²SCAN", "starting_structure": "a calculated one from the Open Quantum Materials Database"}, "values": {"filled_shells": {"Eu 5d": {"electrons_per_atom": 2.2, "centre_eV": -3.02, "lower_mark_eV": -5.5, "upper_mark_eV": -0.7}, "Eu 4f": {"electrons_per_atom": 6.7, "centre_eV": -0.38, "lower_mark_eV": -0.9, "upper_mark_eV": -0.2}, "Ni 3d": {"electrons_per_atom": 9.0, "centre_eV": -1.36, "lower_mark_eV": -3.2, "upper_mark_eV": -0.5}, "Cu 3d": {"electrons_per_atom": 9.7, "centre_eV": -3.09, "lower_mark_eV": -4.1, "upper_mark_eV": -1.7}}, "states_at_the_fermi_level_per_eV_per_atom": 0.94, "mean_states_per_eV_per_atom_in_ranges_from_the_fermi_level": {"−1.5 to 0 eV": 2.45, "−0.3 to 0 eV": 2.35, "0 to 0.3 eV": 0.47, "0 to 1.5 eV": 0.47}, "shares_at_the_fermi_level_percent": {"Eu 4f": 47, "Ni 3d": 28, "Eu 5d": 6, "Cu 3d": 5, "the rest": 14}, "states_at_the_fermi_level_per_eV_per_atom_of_its_element": {"Eu 5d": 0.33, "Eu 4f": 2.64, "Ni 3d": 0.78, "Cu 3d": 0.1}}, "ground_state": {"method": "r²SCAN", "program": "our DFT code", "energy_above_hull_meV_per_atom": 26, "magnetic_order": "ferromagnetic"}, "notes_on_the_results": {"notes": ["Within 1.5 eV of the Fermi level the density of states, per eV and atom and averaged over about 0.1 eV, is highest (3.63) at −0.30 eV. It stays above half of that from −1.33 to −0.12 eV. Within 1.5 eV of the Fermi level it is lowest (0.30) at +0.30 eV.", "The remaining notes are on the crystal's structure and ground state.", "Another structure of this formula, one built by analogy with a form of LaCu₃Al₂, in space group Cmmm, lies 22 meV per atom below the crystal."]}, "run_times": {"this_property": ["Our DFT code, r²SCAN single point with density of states (6 atoms, 576 k-points, 3,825-point k-mesh for the density of states, spin-polarised): 73 s on 16 vCPUs (Intel Xeon)."]}}